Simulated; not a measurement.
{"formula": "HfCoSb", "space_group": "F-43m", "property": "effective masses", "method": {"name": "r²SCAN without spin–orbit coupling or phonons, as the bare bands' conductivity masses, averaged over each edge's carriers at 300 K", "program": "The DFT code and BoltzTraP2 26.3.1", "known_error": "We have no test on the edges of a gap that may lie between d levels, whose masses depend strongly on the functional."}, "notes": ["The distance to the next band is the least at one k-point, among the states within 0.1 eV of the edge.", "Spin–orbit coupling on its heavy atoms can change the masses markedly.", "Spin–orbit coupling splits a degenerate valence top, and in our tests on nine cubic crystals made the holes' density-of-states mass 1.8 times lighter.", "The remaining notes are on the crystal's structure and ground state.", "The gap in r²SCAN is typically 20 to 30% too narrow, by our tests."], "caution": "Some of these results are doubtful; see the notes after them.", "structure": {"cell": {"a": 6.028}, "sites": [["Hf", "4a", 0, 0, 0], ["Co", "4c", 0.25, 0.25, 0.25], ["Sb", "4b", 0.5, 0.5, 0.5]], "relaxed_in": "r²SCAN", "starting_structure": "a calculated one from the Open Quantum Materials Database"}, "values": {"electron_mass_mₑ": 1.3, "electron_density_of_states_mass_mₑ": 3.7, "effective_density_of_conduction_states_at_300_K_per_cm3": 1.8e+20, "conduction_bottom_at": "X", "distance_to_the_next_conduction_band_eV": 1.1, "hole_mass_mₑ": 1.2, "hole_density_of_states_mass_mₑ": 6.5, "effective_density_of_valence_states_at_300_K_per_cm3": 4.2e+20, "valence_top_at": "L", "distance_to_the_next_valence_band_eV": 0.0}, "ground_state": {"method": "r²SCAN", "program": "dft", "energy_above_hull_meV_per_atom": 0, "magnetic_order": "none"}, "notes_on_the_results": {"notes": ["Two bands meet at the valence top.", "HSE06 puts the valence top at Γ, so the holes' masses may differ from these.", "With spin–orbit coupling the valence top is at Γ, so the holes' masses may differ from these."]}, "run_times": {"this_property": ["r²SCAN single point with band energies, 7 runs (3 atoms, 6×6×6 k-mesh): from 4 s (bands at 45 k-points) to 11 s (bands at 320 k-points) on 4 vCPUs (AMD EPYC), summing to 52 s.", "BoltzTraP2, band interpolation and Boltzmann transport (3 atoms, 4 bands, 679 irreducible k-points): 47 s on 4 vCPUs (AMD EPYC).", "Together these used 6.6 vCPU-minutes."]}}